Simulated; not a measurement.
{"formula": "LuFe2", "space_group": "Fd-3m", "property": "relaxed structure and ground state", "method": {"name": "PBE0", "program": "dft", "in_general": "The crystal is relaxed with density functional theory in a plane-wave PAW code, using PBE0, a hybrid functional with a quarter of exact exchange, with spin. DFT starts from a learned potential's guess (PET-MAD or PET-OMat) where that lies near the starting structure, and from the starting structure too where the guess goes far. A few collinear magnetic orders are tried wherever a moment survives, and the relaxation keeps the starting symmetry unless such an order lowers it. All this is at 0 K, for perfectly ordered crystals, without zero-point energy, spin–orbit coupling, a Hubbard U or long-range dispersion forces. Here r²SCAN relaxes each crystal first and searches its magnetic orders. PBE0 then relaxes it again on a coarser k-mesh, and its energy is corrected to the usual mesh by the change that r²SCAN shows between the two. In HSE06, where we tested it, that leaves an error of about 2 meV per atom in an insulator, and up to 20 in a metal. Where both functionals give a crystal no moments and a gap of over 0.15 eV, and r²SCAN shows that the coarser mesh displaces its structure, that is corrected in the same way.", "caveats": ["In a magnetic alloy or element, PBE0 has several states of the d orbitals, and one of lower symmetry may lie below this one. In our tests in HSE06 one did in four of eight such metals, by 0.04 to 0.21 eV per atom."]}, "notes": ["PBE0 began from r²SCAN's result, and ran on a coarser k-mesh. Its energy is corrected to the usual mesh by the change that r²SCAN shows between the two, which in a metal leaves it uncertain by 5 to 20 meV per atom."], "structure": {"origin_choice": 2, "cell": {"a": 7.448}, "sites": [["Lu", "8a", 0.125, 0.125, 0.125], ["Fe", "16d", 0.5, 0.5, 0.5]], "relaxed_in": "PBE0", "starting_structure": "a calculated one from the Materials Project", "before_relaxation": {"space_group": "Fd-3m", "origin_choice": 2, "cell": {"a": 7.204}, "sites": [["Lu", "8a", 0.125, 0.125, 0.125], ["Fe", "16d", 0.5, 0.5, 0.5]]}}, "values": {"volume_Å3_per_atom": 17.21, "density_g_per_cm3": 9.22, "formation_energy_eV_per_atom": 0.04, "band_gap_eV": 0.0, "magnetic_order": "ferrimagnetic", "net_spin_moment_μB_per_formula_unit": 4.33, "largest_atomic_spin_moment_μB": 3.01}, "notes_on_the_results": {"notes": ["Relaxed LuFe₂: space group Fd-3m, 6 atoms in the primitive cell, 17.21 Å³ per atom, 9.22 g/cm³", "Neighbours: Lu has 12 Fe at 3.09 Å and 4 Lu at 3.22 Å. Fe has 6 Fe at 2.63 Å and 6 Lu at 3.09 Å [icosahedron].", "Formation energy: 0.040 eV per atom, from hcp Lu (space group P6_3/mmc, ferromagnetic in the lowest state that our search found in PBE0, unlike the real metal) and ferromagnetic bcc Fe (space group Im-3m).", "Magnetism: ferrimagnetic, with a net moment of 4.33 μB per formula unit (μ₀M = 0.976 T). The moments within atomic spheres, whose radii are about 0.4 of each atom's shortest bond and so grow with it, are Lu −0.55, Fe 3.01 μB. This order is the lowest that a search in r²SCAN found from seven collinear starts. In r²SCAN itself, the best order with opposed spins lies 82 meV per Fe above parallel spins.", "A second start, with a U on the open shells, didn't converge in at least one of the states that were compared. So a lower state may have been missed, which can lie 0.2 eV per atom below this one. In a magnetic alloy or element, PBE0 has several states of the d orbitals, and one of lower symmetry may lie below this one. In our tests in HSE06 one did in four of eight such metals, by 0.04 to 0.21 eV per atom.", "r²SCAN had relaxed the crystal to 15.64 Å³ per atom.", "Band gap (PBE0): none, so it is a metal."]}, "run_times": {"this_calculation": ["r²SCAN single point, 2 runs (6 atoms, spin-polarised): 6 s (7×7×7 k-mesh, light settings) and 14 s (5×5×5 k-mesh) on 4 vCPUs (AMD EPYC).", "r²SCAN relaxation (6 atoms, 432 k-points, spin-polarised, 7 steps): 13 s on 4 vCPUs (AMD EPYC).", "r²SCAN relaxation, 2 runs (12 atoms, spin-polarised): 31 s (242 k-points, 7 steps) and 36 s (192 k-points, 6 steps) on 16 vCPUs (AMD EPYC).", "r²SCAN single point, 12 runs: from 3 s (6 atoms, 7×7×7 k-mesh, light settings) to 23 s (12 atoms, 256 k-points, spin-polarised, light settings) on 4 vCPUs (AMD EPYC), summing to 2.0 min.", "r²SCAN single point, 2 runs (12 atoms, 500 k-points, spin-polarised): 17 to 20 s each on 16 vCPUs (AMD EPYC).", "PBE0 single point, 3 runs (spin-polarised): from 2.3 min (6 atoms, 128 k-points) to 11 min (12 atoms, 64 k-points) on 16 vCPUs, summing to 16 min.", "PBE0 single point, with its SCF unconverged, 2 runs (12 atoms, 64 k-points, spin-polarised): 70 s to 1.9 min each on 16 vCPUs (AMD EPYC).", "PBE0 relaxation, 2 runs (spin-polarised, 6 steps): 2.9 min (6 atoms, 128 k-points) and 25 min (12 atoms, 64 k-points) on 16 vCPUs (AMD EPYC).", "Together these used 13 vCPU-hours."]}}